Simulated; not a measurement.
{"property": "capture of carriers at a defect's level", "host": "4H-SiC", "formula": "SiC", "space_group": "P6_3mc", "defect": "C on a site of Si next to S on a site of C", "symbol": "C_Si–S_C", "level": "(+1/0)", "lies_on": "the hexagonal site of C and the quasi-cubic site of Si", "series": ["Capture at the levels of C_Si–S_C in 4H-SiC", "Capture at the (+1/0) level of C_Si in 4H-SiC, alone and with a neighbouring defect", "Capture at the (+1/0) level of S_C in 4H-SiC, alone and with a neighbouring defect"], "method": "Every value is calculated by DFT, and not measured, in our plane-wave PAW DFT code. Each is under its method's name: the screened hybrid HSE06; DD-r²SCAN, which is r²SCAN with a share of 1/ε∞ = 0.151 of unscreened exact exchange; the middle-range hybrid HISS; or plain r²SCAN, whose gap is too narrow. The cell has 160 sites, on r²SCAN's lattice, with a shifted 2×2×2 k-mesh and smooth cutoffs centred on 390 eV (HSE06, DD-r²SCAN, HISS and r²SCAN). Each charge's start came from a search of many sites, shapes and spins in r²SCAN and HSE06, on an earlier build. HSE06 relaxed those starts. To find two states that a downhill path joins, one charge's structure is then given the other charge and relaxed. Each method relaxed both states at those spins, and followed each along the line through the minima, with closed shells kept unpolarised. Lower electronic states were searched for at both minima's structures, and not at the other points. The points take a looser SCF tolerance than the default, which moved a test's energy by under 0.2 meV. Where the carrier leaves its orbital on the defect, the difference of the two curves is extended as a straight line. Levels have Kumagai and Oba's correction (Phys. Rev. B 89, 195205), and count from that method's own band edges. The ions beyond the cell are added, as a second vibration that a point charge displaces, to the relaxation energies, Huang–Rhys factors, light, barriers and cross-sections. Cross-sections follow Alkauskas, Yan and Van de Walle (Phys. Rev. B 90, 075202), on each method's anharmonic curves. All take HSE06's electron–phonon coupling with the bands within 26 meV of the edge, uncorrected for the cell's charge, and a point charge's Sommerfeld factor at HSE06's harmonic mean mass. That analysis is by our own code. There is no spin–orbit coupling, dispersion term, vibrational entropy or narrowing of the gap by vibrations.", "lab_check": {"result": "This kind missed most of the marks that were set before it was compared with measurements. Only its levels passed. The figures are HSE06's, mostly for Si, Ge and GaN, and no gate oxide or silicon nitride was checked.", "levels": "Passed in HSE06 and DD-r²SCAN, and missed in the other two. 55 of 57 were found, and missed by 0.13 eV on average (10% of the gap), and by up to 0.67. DD-r²SCAN's missed by 0.13, HISS's by 0.18 and r²SCAN's by 0.28. Differences within a host missed by 0.14 eV, which is 90% of their mean size, though those over 0.2 eV had the right sign in 93% of pairs. The only three in oxides (Ga₂O₃ and ZnO) were all about 0.4 eV too shallow (34 to 71% of their depth). HSE06's gaps of GaN and AlN are 8% too narrow, and the other hybrids' 5 to 16% too wide. Oxides' gaps may be further off.", "relaxation_energies": "Missed. 20 were too large by 0.17 eV on average (53% of the measured mean), as an offset and not a factor, and the other hybrids' were larger still. In GaN about 0.07 eV of that comes from how the measured ones are defined. Changes within a host were good to 28%, and those over 0.1 eV had the right sign in 96% of pairs. Ten phonon energies were 37% too low, largely as they leave out the ions beyond the cell.", "light": "Missed. All 16 energies were too low, by 0.45 eV on average (17%; DD-r²SCAN's missed by 12% and HISS's by 11%) and by up to 1.3 in ZnO, though changes over 0.2 eV within a host all had the right sign. Ten widths in GaN were within 11% on average, but their order was unreliable.", "cross_sections": "Missed badly. 30 of 44 got a value. The 16 that release under three times their relaxation energy were off by a median factor of 10, and by up to 10⁵. The other 14 were off by a median factor of about 6,000, and by up to 10¹⁰ or more, nearly all too low, as were all 7 at attractive centres.", "barriers": "Missed. The cross-sections' own had a value for only 11, which missed by 0.02 eV on average, or as much as their size. Of the 16 classical barriers on the curves, 8 were under 0.1 eV, and the rest were 0.12 to 2.3 eV. So a high barrier or a small cross-section here doesn't show that the real capture is slow."}, "known_error": "A random sample, of 69 levels of 25 defects, was repeated in HSE06 in a cell about twice as large, at one k-point. In gaps over 2 eV the levels moved by 0.3% of the gap on average, the relaxation energies by 1.5% of their mean and the barriers by 5% of theirs. In narrower gaps those were 1.3%, 7% and 27%, the last mostly in a few cases. Cross-sections typically moved under twofold, but at worst by over 10⁵ (in Ge). By the later, fuller set of those repeats, about one in nine distances between the minima, and one in seven Huang–Rhys factors, moved by 10% or more. Searching 26 crossings in all coordinates changed their barriers by about 20% of their mean, and lowered 5 by over 0.1 eV. In a small cell, VASP's HSE06 repeated 172 sums of the two relaxation energies to 0.3% of their mean in the wider gaps, and to 0.5% in the narrower. In one more it ended in another electronic state, and was 55% higher. A barrier that rests on an extended curve is rough. Searching 61 defects again, with three times the random moves, found a lower state at 7 of their 183 stable charges (4%).", "definitions": "Q is the mass-weighted distance along the straight line from the higher charge's minimum (x = 0) to the lower's (x = 1). A charge's relaxation energy is its energy at the other's structure above its own minimum. Its phonon energy is from the cell's curvature along Q about that minimum, and its Huang–Rhys factor counts the phonons in its relaxation. A barrier on the curves is the least classical energy at which the two states meet, with the carrier at its band's edge. Tunnelling or a crossing off the line can make a real activation energy far lower, and a repulsive centre's field adds to it. Marcus's is (released − λ)²/4λ, for the mean relaxation energy λ, where the two are within twofold. A capture is inverted if it releases more than the final charge's relaxation energy. Light's energies are vertical ones, between the level and that band's edge. They're given where they lie in the gap and both charges keep the carrier on the defect, and don't show that it glows. A width is at half height, for a Gaussian. It takes one vibration along the line for all those in the cell, and so is narrower than they would give wherever soft and stiff ones both take part. A cross-section is for direct capture by many phonons alone, into one final structure, and is the coefficient over √(3kT/m), with the density-of-states mass. It leaves out capture through excited or hydrogen-like states, other vibrations, Auger capture and light, so a real one can be far larger. The carrier is taken to be in its band, though many oxides trap holes by themselves. A host's atom between the sites, with an empty site beside it, has sometimes just swung aside by about 1 Å, with its bonds whole. A small v is a vacancy.", "band_gap_eV": {"HSE06": 3.14, "DD-r²SCAN": 3.5, "HISS": 3.68, "r²SCAN": 2.61}, "level_above_valence_band_eV": {"HSE06": 2.35, "DD-r²SCAN": 2.57, "HISS": 2.78, "r²SCAN": 1.99}, "distance_between_the_minima_u½Å": {"HSE06": 1.16, "DD-r²SCAN": 1.23, "HISS": 1.21, "r²SCAN": 1.18}, "longest_move_of_an_atom_Å": {"HSE06": 0.25, "DD-r²SCAN": 0.26, "HISS": 0.25, "r²SCAN": 0.26}, "part_of_each_relaxation_energy_from_ions_beyond_the_cell_eV": 0.09, "states": [{"charge": 1, "net_spin_μB": 1, "structure_in_HSE06": "One S lies on a 4-fold site of C, with 3 Si at 2.13 to 2.14 Å and 1 C at 2.45 Å. One C lies 0.60 Å from a 4-fold site of Si, with 3 C at 1.57 Å. Those two atoms are 2.45 Å apart.", "relaxation_energy_eV": {"HSE06": 0.77, "DD-r²SCAN": 0.86, "HISS": 0.9, "r²SCAN": 0.77}, "phonon_energy_meV": {"HSE06": 62, "DD-r²SCAN": 62, "HISS": 64, "r²SCAN": 61}, "Huang_Rhys_factor": {"HSE06": 12.0, "DD-r²SCAN": 13.0, "HISS": 13.0, "r²SCAN": 12.0}}, {"charge": 0, "net_spin_μB": 0, "structure_in_HSE06": "One S lies on a 4-fold site of C, with 3 Si at 2.14 to 2.15 Å and 1 C at 2.64 Å. One C lies 0.85 Å from a 4-fold site of Si, with 3 C at 1.61 Å. Those two atoms are 2.64 Å apart.", "relaxation_energy_eV": {"HSE06": 0.5, "DD-r²SCAN": 0.56, "HISS": 0.61, "r²SCAN": 0.46}, "phonon_energy_meV": {"HSE06": 59, "DD-r²SCAN": 61, "HISS": 64, "r²SCAN": 57}, "Huang_Rhys_factor": {"HSE06": 7.7, "DD-r²SCAN": 8.5, "HISS": 8.8, "r²SCAN": 7.3}}], "electron_capture": {"reaction": "C_Si–S_C(+1) + e⁻ → C_Si–S_C(0)", "centre": "attractive", "energy_released_eV": {"HSE06": 0.79, "DD-r²SCAN": 0.93, "HISS": 0.9, "r²SCAN": 0.62}, "barrier_on_the_curves_eV": {"HSE06": 0.08, "HISS": 0.07, "r²SCAN": 0.03}, "Marcus's_barrier_eV": {"HSE06": 0.01, "DD-r²SCAN": 0.02, "HISS": 0.01, "r²SCAN": 0.0}, "emitted_light_eV": {"HSE06": 0.29, "DD-r²SCAN": 0.37, "HISS": 0.29, "r²SCAN": 0.15}, "absorbed_light_that_frees_the_carrier_eV": {"HSE06": 1.56, "DD-r²SCAN": 1.8, "HISS": 1.8, "r²SCAN": 1.39}, "direct_multiphonon_cross_section_at_300_K_cm²": {"HSE06": 2.8e-14, "DD-r²SCAN": 1.4e-14, "HISS": 3.3e-14, "r²SCAN": 7.3e-14}, "its_range_among_the_hybrids_in_decades": 0.4, "in_HSE06": {"coupling_eV_per_u½Å": 0.062, "coupling_taken_at": "C_Si–S_C(0)", "Sommerfeld_factor_at_300_K": 9.5, "coefficient_at_300_K_cm³_per_s": 5.5e-07, "cross_section_cm²": {"150 K": 5.1e-14, "450 K": 2.2e-14}, "its_activation_energy_near_300_K_eV": -0.02}}, "hole_capture": {"reaction": "C_Si–S_C(0) + h⁺ → C_Si–S_C(+1)", "centre": "neutral", "energy_released_eV": {"HSE06": 2.35, "DD-r²SCAN": 2.57, "HISS": 2.78, "r²SCAN": 1.99}, "barrier_rests_on_an_extended_curve_in": "DD-r²SCAN and r²SCAN", "Marcus's_barrier_eV": {"HSE06": 1.16, "DD-r²SCAN": 1.21, "HISS": 1.37, "r²SCAN": 0.76}, "emitted_light_eV": {"HSE06": 1.58, "DD-r²SCAN": 1.7, "HISS": 1.88, "r²SCAN": 1.22}, "its_width_at_0_K_eV": {"HSE06": 0.6, "DD-r²SCAN": 0.63, "HISS": 0.65, "r²SCAN": 0.6}, "absorbed_light_that_frees_the_carrier_eV": {"HSE06": 2.85, "DD-r²SCAN": 3.13, "HISS": 3.39, "r²SCAN": 2.45}, "doubts_on_the_cross_section": "In HSE06 the capture releases over three times its relaxation energy, where one vibration gives far too little, and other routes usually take over.", "direct_multiphonon_cross_section_at_300_K_cm²": {"HSE06": 7.9e-20, "DD-r²SCAN": 3.5e-20, "HISS": 8.1e-21, "r²SCAN": 4e-18}, "its_range_among_the_hybrids_in_decades": 1.0, "in_HSE06": {"coupling_eV_per_u½Å": 0.032, "coupling_taken_at": "C_Si–S_C(+1)", "Sommerfeld_factor_at_300_K": 1.0, "coefficient_at_300_K_cm³_per_s": 7.2e-13, "cross_section_cm²": {"150 K": 4.7e-20, "450 K": 2.1e-19}, "its_activation_energy_near_300_K_eV": 0.05}}, "agreement_between_methods": {"the_level_lies": {"in the gap's upper half": "HSE06, DD-r²SCAN, HISS and r²SCAN"}, "the_lower_barrier_on_the_curves_is": {"the electron's": "HSE06, DD-r²SCAN, HISS and r²SCAN"}, "the_electron's_capture_is": {"inverted": "HSE06, DD-r²SCAN, HISS and r²SCAN"}, "the_hole's_capture_is": {"inverted": "HSE06, DD-r²SCAN, HISS and r²SCAN"}, "range_of_λ_among_the_hybrids_as_percent_of_its_mean": 17}, "atoms_in_HSE06": {"orbital_that_takes_the_carrier": "By Löwdin's projections at x = 0.5 and one k-point, which can make like atoms differ, it has 47% on C1 (mostly p), and 5% on the half of the atoms that is furthest from the defect.", "bonds_and_near_distances_that_change_most_Å_from_+1_to_0": ["Si4–C5 1.882 → 1.934", "Si6–C7 1.896 → 1.946", "Si5–C6 1.886 → 1.932", "C3–C1 1.569 → 1.612", "C2–C1 1.568 → 1.612", "C4–C1 1.574 → 1.612"], "columns": "atom | place at x = 0, in Å from the defect's middle | move to x = 1, in Å | moments at x = 0 and 1, in μB | Bader charges likewise", "nearest_atoms": ["S1 | 0.00 -1.15 -0.41 | 0.00 0.05 0.02 | 0.05 0.00 | -1.51 -1.53", "C1 | 0.00 1.15 0.41 | 0.00 0.23 0.08 | 0.43 0.00 | -0.07 -0.33", "C2 | -1.35 1.46 -0.32 | -0.03 -0.01 -0.02 | 0.04 0.00 | -2.04 -2.15", "C3 | 1.36 1.47 -0.32 | 0.03 0.00 -0.02 | 0.04 0.00 | -2.04 -2.15", "C4 | 0.00 0.69 1.91 | 0.00 -0.02 0.03 | 0.03 0.00 | -2.05 -2.16", "Si1 | 1.72 -2.22 0.27 | -0.01 0.01 0.00 | 0.01 0.00 | 2.86 2.85", "Si2 | -1.72 -2.22 0.27 | 0.01 0.01 0.00 | 0.01 0.00 | 2.86 2.85", "Si3 | 0.00 -1.22 -2.55 | 0.00 0.01 0.02 | 0.01 0.00 | 2.85 2.85", "Si4 | -1.51 3.27 0.23 | 0.05 -0.04 0.02 | 0.04 0.00 | 2.86 2.86", "Si5 | 1.52 3.29 0.22 | -0.04 -0.04 0.02 | 0.04 0.00 | 2.85 2.86", "Si6 | 0.00 2.41 2.71 | 0.00 -0.01 -0.06 | 0.04 0.00 | 2.85 2.85", "C5 | -3.06 4.12 -0.42 | 0.01 0.00 0.01 | 0.01 0.00 | -2.86 -2.85", "C6 | 3.07 4.14 -0.42 | -0.01 0.00 0.01 | 0.01 0.00 | -2.86 -2.85", "C7 | -0.01 2.37 4.61 | 0.00 0.01 -0.01 | 0.01 0.00 | -2.86 -2.85"]}, "curves_in_HSE06": {"columns": "x | Q in u½Å | the cell's energy in eV above its own minimum, of C_Si–S_C(+1) | of C_Si–S_C(0). Brackets mark a point that the curve leaves out, as one charge's electrons are changing their state there or before it, and a dash one that wasn't obtained.", "points": ["-1.96 | -2.27 | 2.610 | (3.484)", "-1.47 | -1.71 | 1.419 | (2.291)", "-0.99 | -1.14 | 0.614 | 1.437", "-0.47 | -0.54 | 0.135 | 0.810", "0.00 | 0.00 | 0.000 | 0.411", "0.25 | 0.29 | 0.039 | 0.248", "0.50 | 0.58 | 0.160 | 0.119", "0.75 | 0.87 | 0.371 | 0.032", "1.00 | 1.16 | 0.679 | 0.000", "1.53 | 1.77 | 1.681 | 0.186", "1.93 | 2.23 | 2.737 | 0.632", "2.34 | 2.71 | (3.980) | 1.419", "2.75 | 3.19 | – | 2.610"]}, "host_crystal": {"primitive_cell_Å": ["3.0779 0.0000 0.0000", "-1.5390 2.6655 0.0000", "0.0000 0.0000 10.0772"], "supercell_matrix": [[0, 4, 0], [2, -1, -1], [-5, -2, 0]], "nearest_image_Å": 12.3, "means_over_directions_in_r²SCAN": {"optical_permittivity": 6.64, "static_permittivity": 10.0, "mean_longitudinal_optical_phonon_meV": 121}, "masses_of_one_band_and_valley_in_HSE06": {"electron": {"density_of_states": 0.35, "harmonic_mean": 0.34}, "hole": {"density_of_states": 1.6, "harmonic_mean": 0.68}}}, "run_times": ["HSE06 relaxation and search for lower electronic states in our DFT code, 3 runs (160 atoms): 21 to 32 s each on one H100.", "HSE06 in our DFT code: both charges' relaxations, the points of both curves, and the searches for lower electronic states (160 atoms): 167 s on one H100.", "HSE06 relaxation of the perfect supercell, and band edges in the primitive cell, in our DFT code (160 atoms): 12 s on one H200.", "HSE06 electron–phonon couplings with the band edges in our DFT code (160 atoms): 96 s on one H100.", "DD-r²SCAN in our DFT code: both charges' relaxations, the points of both curves, and the searches for lower electronic states (160 atoms): 184 s on one H100.", "DD-r²SCAN relaxation of the perfect supercell, and band edges in the primitive cell, in our DFT code (160 atoms): 15 s on one H100.", "HISS in our DFT code: both charges' relaxations, the points of both curves, and the searches for lower electronic states (160 atoms): 211 s on one H100.", "HISS relaxation of the perfect supercell, and band edges in the primitive cell, in our DFT code (160 atoms): 33 s on one H200.", "r²SCAN in our DFT code: both charges' relaxations, the points of both curves, and the searches for lower electronic states (160 atoms): 849 s on 32 vCPUs (AMD EPYC 9755).", "r²SCAN relaxation of the perfect supercell, and band edges in the primitive cell, in our DFT code (160 atoms): 17 s on 32 vCPUs (AMD EPYC)."]}